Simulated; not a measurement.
{"formula": "Y2Au3GaAl4", "space_group": "P-4m2", "property": "optical response and colour of a metal", "method": {"name": "r²SCAN", "program": "dft", "known_error": "In our tests on 21 metals, its reflectance near 633 nm missed the measured one by 4 percentage points in the median, but by 19 to 28 in copper, TiN and AuAl₂, and in an earlier test by 38 in VN."}, "notes": ["The spectrum is that of independent particles, without local fields or spin–orbit coupling. The free electrons' damping isn't calculated, but taken as 0.1 eV. The transitions between bands are smeared by 0.1 eV, and their lifetimes, which would smooth peaks and dips, are left out.", "A reflectance is a flat surface's at normal incidence, and the colour is that of its mirror reflection in daylight. They and ε are means over polarisations. The film is free-standing and has that mean ε, and the sunlight is AM1.5G. The sphere is far smaller than the wavelength, and a value for a range is a mean over photon energy.", "r²SCAN puts the filled d bands of Au too high, so any transitions from them begin too low, in a true metal by some tenths of an eV.", "The lowest plasmon is taken as the first energy at which ε₁ rises through zero with an ε₂ under 2, or under 5 if that zero is sharp. The strongest peak of energy loss can lie far higher. Over 8 eV ε₁ often grazes zero, so the plasmon can be many eV wide, and another zero could have counted. Its energy hasn't been tested against measurement."], "structure": {"cell": {"a": 4.246, "c": 10.697}, "sites": [["Y", "2g", 0, 0.5, 0.2467], ["Au", "1a", 0, 0, 0], ["Au", "2g", 0, 0.5, 0.6346], ["Ga", "1b", 0.5, 0.5, 0], ["Al", "1c", 0.5, 0.5, 0.5], ["Al", "1d", 0, 0, 0.5], ["Al", "2g", 0, 0.5, 0.8628]], "relaxed_in": "r²SCAN", "starting_structure": "a calculated one from the Alexandria database"}, "values": {"unscreened_plasma_energy_of_free_electrons_eV": 5.19, "least_unscreened_plasma_energy_over_polarisations_eV": 4.01, "polarisation_of_plasmon_and_onset": "across c", "lowest_plasmon_eV": 14.2, "interband_onset_eV": null, "reflectance_percent": {"450 nm": 50, "550 nm": 49, "633 nm": 51, "650 nm": 52}, "permittivity_at_633_nm": {"ε1": -0.8, "ε2": 16}, "interband_ε2": {"0.5 eV": 69, "0.75 eV": 30, "1 eV": 24, "1.25 eV": 18, "1.5 eV": 14, "2 eV": 16, "3 eV": 13, "5 eV": 7.2}, "plasmonic_quality_−ε1/ε2_at_633_nm": 0.05, "colour_CIELAB": {"L*": 76, "a*": 1, "b*": 0, "C*": 1}, "sunlight_absorbed_by_an_opaque_piece_percent": 40, "daylight_through_a_10_nm_film_percent": 27, "width_of_hyperbolic_range_eV": 0.0, "absorption_of_a_small_sphere_in_water_um2_per_um3": {"400 to 700 nm": 17, "700 to 1350 nm": 6.9}, "mean_interband_ε2_from_800_to_2500_nm": 27}, "ground_state": {"method": "r²SCAN", "program": "dft", "energy_above_hull_meV_per_atom": 3, "magnetic_order": "none"}, "notes_on_the_results": {"notes": ["The free electrons' plasma energy is 5.19 eV (5.7 across c and 4.0 along c). The plasmon is given for light polarised across c, where the crystal conducts best. That polarisation's ε₁ first rises through zero at 2.15 eV, but with an ε₂ of 15 that is too damped to count as a plasmon. The lowest zero that is sharp, or has little loss, is the plasmon at 14.20 eV.", "For light polarised across c, the ε₂ of the transitions between bands is already over 1 at 0.3 eV, the lowest energy that is looked at, so no onset is given. A clear window, in which it stays under 1 just above the plasmon, is looked for only where the plasmon lies under 5 eV.", "The absorption of a small sphere of it in water has no strong, clear peak between 0.5 and 5 eV, but rises to 74 μm² per μm³ by 5 eV. The sphere's plasmon needs ε₁ near −3.5 and a small ε₂.", "From 2.15 eV to 2.46 eV, ε₁ is negative for one polarisation and positive for another, and that is the widest of several such stretches. But to count as hyperbolic it has to be larger in size than ε₂ in both, and no such range is 0.05 eV wide. Within that stretch it comes nearest at 2.44 eV, where ε is 0.65 + 18i across c and −0.66 + 16i along c."]}, "run_times": {"this_property": ["r²SCAN single point with independent-particle optics (10 atoms, 294 k-points, 147-point k-mesh for the optics, 120 bands, k·p interpolation between the k-points): 61 s on 4 vCPUs (AMD EPYC)."]}}